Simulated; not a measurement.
{"formula": "La8AsSe3S4", "space_group": "R-3m", "property": "Bader charges", "method": {"name": "r²SCAN+rVV10, with Bader's analysis of the density", "program": "our DFT code", "known_error": "In our tests on over 100 crystals, our DFT code's and VASP's mean charges of an element differed by 0.01 e in the median, and by about 0.3 e at most, in perchlorates, where our DFT code's match a calculation with all the electrons."}, "notes": ["A Bader charge is not an oxidation state: in a salt it's usually smaller, and in an alloy it also counts how the atoms share the space.", "Our own script averages the atoms' charges, and gives any maximum of the density on a bond between two like atoms of a non-metal or metalloid to those atoms.", "Electrons between the atoms, as in an electride, count as an atom's unless the density has a maximum there."], "structure": {"cell": {"a": 8.458, "c": 20.783}, "sites": [["La", "6c", 0, 0, 0.2439], ["La", "18h", 0.1642, 0.8358, 0.0879], ["As", "3a", 0, 0, 0], ["Se", "9e", 0.5, 0, 0], ["S", "3b", 0, 0, 0.5], ["S", "9d", 0.5, 0, 0.5]], "relaxed_in": "r²SCAN+rVV10", "starting_structure": "a calculated one from the Alexandria database"}, "values": {"mean_charges_e": {"La": 1.57, "As": -1.8, "Se": -1.46, "S": -1.6}, "mean_basin_volumes_Å3": {"La": 23.0, "As": 34.1, "Se": 32.7, "S": 28.3}}, "ground_state": {"method": "r²SCAN+rVV10", "program": "our DFT code", "energy_above_hull_meV_per_atom": 5, "magnetic_order": "none"}, "run_times": {"this_property": ["Our DFT code, r²SCAN+rVV10 single point with Bader charges (16 atoms, 8×8×8 k-mesh): 31 s on 16 vCPUs (AMD EPYC)."]}}